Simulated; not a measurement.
{"formula": "CsKPbCl6", "space_group": "P312", "property": "point defect", "of": {"defect": "Cl vacancy"}, "method": {"name": "r²SCAN+rVV10 supercell at one k-point, searched from several starting structures in PBEsol, corrected for its size, and set against HSE06's band edges", "program": "VASP 6.6.1, with our DFT code for the band edges and the permittivity, and pydefect 0.10.1 for the correction", "known_error": "Seven anion vacancies' levels were 0.6 eV from measured ones on average; formation energies were 0.5 eV off for Schottky and Frenkel pairs, nearly all in halides, and a like calculation of neutral oxygen vacancies was 0.8 eV off."}, "notes": ["The band edges are HSE06's, by our DFT code, 3.0 eV apart. Aligned by the mean electrostatic potential, HSE06's valence-band top lies 0.62 eV below r²SCAN+rVV10's, and its conduction-band bottom 0.25 eV above r²SCAN+rVV10's, whose gap is 2.16 eV with the supercell's settings. These values leave out spin–orbit coupling, which widens the ground state's gap by 0.02 eV. Unless it is said below, a deep level stays put while those edges move, so its depth changes by that edge's shift.", "The remaining notes are on the crystal's structure and ground state.", "The gap of a halide in r²SCAN+rVV10 is typically 25 to 35% too narrow, by our tests."], "caution": "Some of these results are doubtful; see the notes after them.", "structure": {"cell": {"a": 7.59, "c": 6.743}, "sites": [["Cs", "1a", 0, 0, 0], ["K", "1d", "1/3", "2/3", 0.5], ["Pb", "1f", "2/3", "1/3", 0.5], ["Cl", "6l", 0.4, 0.0542, 0.7192]], "relaxed_in": "r²SCAN+rVV10", "starting_structure": "a calculated one from the Alexandria database"}, "values": {"stable_charges": null, "transition_levels": null, "formation_energy_with_fermi_level_at_valence_band_top_eV": null, "formation_energy_with_fermi_level_in_mid_gap_eV": null}, "ground_state": {"method": "r²SCAN+rVV10", "program": "our DFT code", "energy_above_hull_meV_per_atom": 95, "magnetic_order": "none"}, "notes_on_the_results": {"notes": ["By its imaginary polar vibration the perfect crystal would distort at 0 K, and these numbers are for the undistorted form.", "Charges from +1 to −1 were calculated, in a supercell of 54 atoms whose images lie 13.1 Å apart. There, at one mean-value k-point, away from Γ, VASP relaxed six defect structures with PBEsol, and then, with r²SCAN+rVV10, the best at each charge that the defect held. A relaxation stops, often at its first step in the second functional, once it is predicted to gain under 4 meV more in the first or 8 meV in the second, and that gain is counted. One that runs out of steps may have up to 50 meV left. The size correction (after Kumagai and Oba) uses a static permittivity taken as 4.8 to 7.6 by axis. In our DFT code's perturbation theory with r²SCAN a polar vibration is imaginary, at 32i cm⁻¹, so the crystal has no static permittivity of its own, and that vibration is taken as real and very soft.", "The defect's levels aren't settled, since at a charge of −1 the whole cell rearranged. Started from the same rearrangement, the perfect supercell falls by 0.46 eV in PBEsol, so at the search's rough settings the crystal itself isn't stable.", "The study goes on without counting those runs of the defect, so none of the numbers below is settled. That leaves no calculated state at a charge of −1, though one there may be stable. It may lie far lower, so any formation energy below may be far too high, and any charge beyond those that were calculated is a guess. As the Fermi level rises through the gap, the defect's charge goes from +1 to 0. (+1/0) lies 1.76 eV above the valence-band top and 1.28 eV below the conduction-band bottom.", "At a charge of +1, its nearest Pb (at first 2.55 Å away) moves about 0.35 Å outwards, and its nearest K (at first 3.10 Å away) moves about 0.2 Å outwards. At a charge of 0, with one unpaired electron and 99% of the atoms' spin on one Pb and five Cl, its nearest Pb (at first 2.55 Å away) moves about 0.3 Å outwards, and its nearest K (at first 3.10 Å away) moves about 0.25 Å outwards.", "Formation energy, not settled: 0.63 eV with the Fermi level in mid-gap (−0.89 eV at the valence-band top and 0.87 eV at the conduction-band bottom), with a chemical potential, counted from the element at 0 K, of −0.37 eV for Cl, in equilibrium with solid K₂PbCl₆ from the Materials Project, solid K₃PbCl₅ (structure by analogy) and solid KPb₂Cl₅ from the Materials Project. By these energies the crystal can't form from Cl₂ at 1000 K and 1 bar (−1.20 eV for Cl), so, of the growths that its competing phases allow, the one that needs the least of that gas is taken, whether or not it is the best. Where the energy is below zero, the defect would form until it had moved the Fermi level. These energies put the crystal 95 meV per atom above its competing phases of other formulas, so it is taken as level with them, which narrows the chemical potentials' range or fixes them.", "At a charge of 0 the defect can capture a hole from the valence-band top, which frees 1.76 eV. Its luminescence isn't settled, since its levels aren't, so these numbers are only for information. The atoms then move, by 7.5 amu^½ Å in mass-weighted distance, and give 0.95 eV to phonons, so the emission peaks at 0.81 eV. Of that relaxation, 0.27 eV is the correction for the cell's size, mostly for the ions' polarisation beyond it. The motion and its forces are only those within the cell. By the forces that set off that motion, the phonons' mean energy is 25 meV, and so the Huang–Rhys factor is 39. That makes the band 0.36 eV wide at half its height in the cold, and 0.54 eV at 300 K. The two states' parabolas cross 0.17 eV up, which is the classical barrier to capture without light. Any error in HSE06's gap passes into these energies.", "At a charge of −1 at least one starting structure didn't settle, or rearranged the whole cell, and is left out.", "These further numbers aren't settled. A state at a charge of −1 isn't counted, since the whole cell rearranged. If it is counted, then by r²SCAN+rVV10's own states, at +1, 0 and −1, (+1/−1) lies 1.27 eV above the valence-band top. A rearranged cell's energy may include the 0.46 eV that the perfect supercell gains too. The formation energy in mid-gap is then 0.13 eV, under the conditions of growth that favour the defect most."]}, "run_times": {"this_property": ["Our DFT code, r²SCAN single point, 2 runs (9 atoms): 8 s (36 k-points) and 13 s (150 k-points) on 4 vCPUs (Intel Xeon).", "Our DFT code, r²SCAN single point with band energies, 3 runs (9 atoms): from 14 s (80 k-points, bands at 4 k-points) to 17 s (36 k-points, bands at 22 k-points) on 4 vCPUs (Intel Xeon), summing to 47 s.", "Our DFT code, HSE06 single point with band energies (9 atoms, 36 k-points, bands at 2 k-points): 2.1 min on 16 vCPUs (Intel Xeon).", "Our DFT code, r²SCAN DFPT Γ-point phonons, permittivity and Born charges with their ground state (9 atoms, 4×4×4 k-mesh, further k-points of its own for the field's response): 39 s on 16 vCPUs (Intel Xeon).", "pydefect, finite-size charge corrections, 8 runs: 2 s each on 4 vCPUs (AMD EPYC), summing to 16 s.", "Its runs, timed or not, include those on the perfect crystal, and any on an element, but not those behind its hull of competing phases."]}}